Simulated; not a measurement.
{"formula": "V2GeN", "space_group": "P6_3/mmc", "property": "altermagnetism and spin splitting", "method": {"name": "r²SCAN", "program": "dft", "known_error": "Its classing of a given order agreed with a second analysis for all 137 antiferromagnets in our tests, so it is as sure as the calculated order and structure."}, "notes": ["In the calculated order, spins are opposed in all of the V–V pairs at 2.71 Å and in none at 3.00 Å. The real crystal's pattern can be another.", "The remaining notes are on the crystal's structure and ground state.", "r²SCAN can give a metal moments that are too large, or that the real one lacks, and can choose the wrong order."], "structure": {"cell": {"a": 3.001, "c": 12.208}, "sites": [["V", "4f", "1/3", "2/3", 0.5852], ["Ge", "2c", "1/3", "2/3", 0.25], ["N", "2a", 0, 0, 0]], "relaxed_in": "r²SCAN", "starting_structure": "a calculated one, made by putting other elements into a structure from the Materials Project or the Crystallography Open Database and relaxing it with the learned potential PET-OMat"}, "values": {"is_altermagnet": false, "largest_spin_moment_within_a_sphere_μB": 1.0}, "ground_state": {"method": "r²SCAN", "program": "dft", "energy_above_hull_meV_per_atom": 48, "magnetic_order": "antiferromagnetic"}, "notes_on_the_results": {"notes": ["It isn't an altermagnet, since an inversion takes one spin's atoms to the other's, which makes the two spins' bands the same at every k-point. None of the orders that were searched is one."]}}